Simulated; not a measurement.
{"formula": "ZnNiP4O12", "space_group": "C2/c", "property": "electronic permittivity and Born charges", "method": {"name": "HSE06 perturbation theory, with the ions held, on the structure from r²SCAN+U (U = 2.4 eV on Ni), in its magnetic order", "program": "dft", "known_error": "In our tests of HSE06 on 15 magnetic insulators, beside four in which it gave no value or didn't finish, the electronic permittivity was typically 6% from the measured one, and no crystal's mean error was much over 10%, except in two compounds of Eu, whose values were 20 and 51% too high."}, "notes": ["The indices and the reflectance, at normal incidence, hold well below the gap and above the vibrations, and the polarisability is by Clausius and Mossotti's relation. A single permittivity is a mean over directions, and the single index and the reflectance follow from the mean electronic permittivity. The principal indices are listed lowest first, and the birefringence is their spread.", "Tensors have x along a and y in the plane of a and b, and a Born tensor is that of the atom at its site's listed position, with a row for each direction of the field. An element's sites are numbered in the structure's order.", "The structure's stability wasn't tested in HSE06.", "The remaining notes are on the crystal's structure and ground state.", "In our tests on oxides of divalent Mn or Ni, the gap in r²SCAN with a U was mostly too narrow, by up to 1.8 eV.", "r²SCAN+U can choose the wrong magnetic order, or give one to a crystal that really has none."], "structure": {"cell": {"a": 11.695, "b": 8.265, "c": 9.898, "beta": 118.53}, "sites": [["Zn", "4e", 0, 0.5514, 0.25], ["Ni", "4c", 0.25, 0.25, 0], ["P", "8f", 0.01, 0.2374, 0.4777], ["P", "8f", 0.1966, 0.0071, 0.6981], ["O", "8f", 0.034, 0.3808, 0.4074], ["O", "8f", 0.0498, 0.2563, 0.9174], ["O", "8f", 0.0749, 0.1093, 0.1536], ["O", "8f", 0.1447, 0.1433, 0.5677], ["O", "8f", 0.2019, 0.4148, 0.8232], ["O", "8f", 0.2344, 0.0749, 0.8508]], "relaxed_in": "r²SCAN+U (U = 2.4 eV on Ni)", "starting_structure": "a calculated one from the Materials Project"}, "values": {"electronic_permittivity": 2.67, "refractive_index": 1.63, "principal_refractive_indices": [1.622, 1.636, 1.64], "birefringence": 0.018, "reflectance_below_the_gap": 0.058, "electronic_polarisability_Å3_per_formula_unit": 17.9, "electronic_permittivity_tensor": [[2.64, 0, 0.02], [0, 2.69, 0], [0.02, 0, 2.67]], "born_charges_e": [{"site": "Zn", "mean": 2.62, "tensor": [[2.56, 0, -0.12], [0, 2.65, 0], [0.09, 0, 2.66]]}, {"site": "Ni", "mean": 2.24, "tensor": [[2.24, 0.01, -0.17], [-0.09, 2.15, -0.03], [-0.24, 0.27, 2.35]]}, {"site": "P1", "mean": 3.64, "tensor": [[3.56, 0.26, 0.14], [-0.39, 3.9, 0.19], [0.18, -0.3, 3.46]]}, {"site": "P2", "mean": 3.66, "tensor": [[3.51, -0.68, 0.4], [0.03, 3.77, 0.2], [0.28, 0.24, 3.7]]}, {"site": "O1", "mean": -1.51, "tensor": [[-1.21, -0.44, 0.29], [-0.35, -1.92, 0.53], [0.23, 0.59, -1.41]]}, {"site": "O2", "mean": -1.62, "tensor": [[-2.04, -0.06, 0.31], [-0.35, -1.29, 0.41], [0.32, 0.23, -1.53]]}, {"site": "O3", "mean": -1.74, "tensor": [[-1.59, 0.71, -0.54], [0.77, -2.05, 0.86], [-0.54, 0.8, -1.56]]}, {"site": "O4", "mean": -1.72, "tensor": [[-1.43, 0.66, -0.64], [0.53, -1.91, 0.88], [-0.56, 0.89, -1.81]]}, {"site": "O5", "mean": -1.66, "tensor": [[-2.16, -0.63, 0.07], [-0.45, -1.5, 0.38], [-0.08, 0.28, -1.32]]}, {"site": "O6", "mean": -1.49, "tensor": [[-1.04, 0.2, 0.13], [0.19, -1.4, -0.66], [0.24, -0.68, -2.03]]}]}, "ground_state": {"method": "r²SCAN+U", "program": "dft", "energy_above_hull_meV_per_atom": 2, "magnetic_order": "antiferromagnetic"}, "run_times": {"this_property": ["HSE06 single point (36 atoms, 9 k-points, spin-polarised): 33 s on 16 vCPUs (AMD EPYC).", "HSE06 DFPT permittivity and Born charges with their ground state (36 atoms, 9 k-points, spin-polarised): 15 min on 32 vCPUs (AMD EPYC).", "Together these used 8.0 vCPU-hours."]}}